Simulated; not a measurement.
{"formula": "NaCuCoF5", "space_group": "P-1", "property": "effective masses", "method": {"name": "r²SCAN+U without spin–orbit coupling or phonons, as the bare bands' conductivity masses, averaged over each edge's carriers at 300 K", "program": "The DFT code and BoltzTraP2 26.3.1"}, "notes": ["A carrier's mass is the harmonic mean over directions.", "The distance to the next band is the least at one k-point, among the states within 0.1 eV of the edge.", "A density-of-states mass is that of one band with both spins which would hold as many carriers.", "The moments are held in their order, which a real crystal may have lost at 300 K. Another order, even of nearly the same energy, can halve or double a heavy mass.", "These masses can depend strongly on the U, and with the same U two codes differed by a quarter in one of our tests. Real carriers in such a crystal may hop as small polarons, which are left out.", "Coordinates of k are in the reciprocal axes of the conventional cell.", "The remaining notes are on the crystal's structure and ground state.", "r²SCAN+U can choose the wrong magnetic order, or give one to a crystal that really has none.", "With a U, an order of the d orbitals can distort a crystal far more than it really does."], "caution": "Some of these results are doubtful; see the notes after them.", "structure": {"cell": {"a": 5.31, "b": 5.915, "c": 7.301, "alpha": 105.72, "beta": 91.66, "gamma": 115.71}, "sites": [["Na", "2i", 0.3482, 0.6941, 0.2675], ["Cu", "2i", 0.3912, 0.7634, 0.775], ["Co", "1a", 0, 0, 0], ["Co", "1b", 0, 0, 0.5], ["F", "2i", 0.0349, 0.677, 0.8667], ["F", "2i", 0.21, 0.0248, 0.2571], ["F", "2i", 0.2621, 0.85, 0.5724], ["F", "2i", 0.2902, 0.3621, 0.639], ["F", "2i", 0.4223, 0.2134, 0.9878]], "relaxed_in": "r²SCAN+U (U = 2.3 eV on Co)", "starting_structure": "a calculated one from the Alexandria database"}, "values": {"electron_mass_mₑ": 14, "electron_masses_by_direction_mₑ": {"at 15° from [101]": 7.3, "at 9° from the normal to the ac plane": 22, "at 10° from [10−1]": 32}, "electron_density_of_states_mass_mₑ": 8.6, "effective_density_of_conduction_states_at_300_K_per_cm3": 6.3e+20, "conduction_bottom_at": "zone-boundary point k = (0.5, −0.5, 0.5)", "distance_to_the_next_conduction_band_of_its_spin_eV": 0.01, "distance_to_the_conduction_bottom_of_the_other_spin_eV": 2.36, "hole_mass_mₑ": 4.3, "hole_masses_by_direction_mₑ": {"at 17° from the normal to the ac plane": 2.0, "at 13° from c": 9.0, "at 17° from the normal to the bc plane": 13}, "hole_density_of_states_mass_mₑ": 3.2, "effective_density_of_valence_states_at_300_K_per_cm3": 1.4e+20, "valence_top_at": "Γ", "distance_to_the_next_valence_band_of_its_spin_eV": 0.16, "distance_to_the_valence_top_of_the_other_spin_eV": 0.15}, "ground_state": {"method": "r²SCAN+U", "program": "dft", "energy_above_hull_meV_per_atom": 39, "magnetic_order": "ferrimagnetic"}, "notes_on_the_results": {"notes": ["HSE06 puts the valence top at zone-boundary point k = (0.5, −0.5, 0), so the holes' masses may differ from these.", "The gap of these bands, 1.14 eV, is well under HSE06's, 3.18, but HSE06 can overstate the gaps of such compounds, so either may be the nearer.", "The remaining notes are on the crystal's structure and ground state.", "The crystal's relaxation began in space group C2/c with 16 atoms in the primitive cell, and didn't keep that symmetry.", "The crystal has moments on Cu, which has no U, and in our tests on such compounds the gap in r²SCAN+U was typically a third of HSE06's."], "on_the_method": {"known_error": "We have no test on magnets or on bands as narrow as its electrons' and holes', whose masses depend strongly on the functional and the U, and whose real carriers often hop as small polarons."}}, "run_times": {"this_property": ["r²SCAN+U single point with band energies, 5 runs (16 atoms, 245 k-points, spin-polarised): from 36 s (bands at 7 k-points) to 93 s (bands at 320 k-points) on 16 vCPUs (Intel Xeon), summing to 5.1 min.", "BoltzTraP2, band interpolation and Boltzmann transport (16 atoms, 7 bands, 411 irreducible k-points): 11 s on 4 vCPUs (AMD EPYC).", "Together these used 82 vCPU-minutes."]}}